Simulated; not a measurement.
{"formula": "ZnO", "space_group": "P6_3mc", "property": "dielectric response", "method": {"name": "r²SCAN perturbation theory, at 0 K", "program": "dft", "known_error": "In our tests against measurements, in r²SCAN, electronic permittivities of main-group and closed-shell compounds were typically 4% too high (65 crystals), and static ones under 20 were 4% off (85, mostly measured at room temperature)."}, "notes": ["In our tests on crystals that have gaps under 1.5 eV and no Pb or Bi, the electronic permittivity was up to 40% off.", "The indices and the reflectance, at normal incidence, hold well below the gap and above the vibrations, and the polarisability is by Clausius and Mossotti's relation. A single permittivity is a mean over directions, and the single index and the reflectance follow from the mean electronic permittivity. The principal indices are listed lowest first, and the birefringence is their spread.", "Tensors have x along a and y in the plane of a and b, and a Born tensor is that of the atom at its site's listed position, with a row for each direction of the field. An element's sites are numbered in the structure's order.", "The listed frequencies are harmonic, at Γ and transverse, with each degenerate set given once. Stability away from Γ wasn't calculated.", "The static permittivity is for a cell that keeps its shape, so it leaves out any part from a piezoelectric strain.", "The remaining notes are on the crystal's structure and ground state.", "A crystal with this formula and space group has been made, but this one began from another, predicted structure, and needn't have the same arrangement of atoms.", "The gap of an oxide of Zn, Cd, In or tetravalent Sn in r²SCAN is often half the real one."], "caution": "Some of these results are doubtful; see the notes after them.", "values": {"static_permittivity": 9.21, "electronic_permittivity": 4.47, "ionic_permittivity": 4.74, "refractive_index": 2.11, "principal_refractive_indices": [2.112, 2.112, 2.116], "birefringence": 0.004, "reflectance_below_the_gap": 0.128, "electronic_polarisability_Å3_per_formula_unit": 3.02, "static_permittivity_tensor": [[9.13, 0, 0], [0, 9.13, 0], [0, 0, 9.37]], "electronic_permittivity_tensor": [[4.46, 0, 0], [0, 4.46, 0], [0, 0, 4.48]], "born_charges_e": [{"site": "Zn1", "mean": 2.11, "tensor": [[2.11, 0, 0], [0, 2.11, 0], [0, 0, 2.09]]}, {"site": "Zn2", "mean": 2.11, "tensor": [[2.09, 0, 0], [0, 2.09, 0], [0, 0, 2.15]]}, {"site": "Zn3", "mean": 2.11, "tensor": [[2.12, 0, 0], [0, 2.12, 0], [0, 0, 2.11]]}, {"site": "O1", "mean": -2.1, "tensor": [[-2.1, 0, 0], [0, -2.1, 0], [0, 0, -2.11]]}, {"site": "O2", "mean": -2.11}, {"site": "O3", "mean": -2.11, "tensor": [[-2.1, 0, 0], [0, -2.1, 0], [0, 0, -2.15]]}], "infrared_active_frequencies_cm-1": [78, 80, 228, 229, 386, 392, 420, 422, 553, 556], "permittivity_that_each_adds": [0.0, 0.0, 0.0, 0.0, 1.63, 3.1, 0.0, 0.0, 0.0, 0.0], "other_optical_frequencies_cm-1": [48, 49, 88, 133, 133, 262, 401, 404, 429, 550, 558, 563], "highest_polar_longitudinal_frequency_cm-1": 561}, "measured": ["Measured on ZnO (wurtzite, P63mc): electronic permittivity 3.7 (298 K).", "Measured on ZnO (wurtzite, P63mc): electronic permittivity 4.", "Measured on ZnO (wurtzite, P63mc): refractive index 2 (300 K).", "Measured on ZnO (zincite, P63mc): refractive index 2.008 (at 589 nm).", "Measured on ZnO (zincite, P63mc): size of the birefringence 0.016 (at 589 nm, uniaxial positive).", "Measured on ZnO (hexagonal, P63mc): size of the birefringence 0.016 (at 589 nm).", "Measured on ZnO (wurtzite, P63mc): static permittivity 8.5 (298 K).", "Measured on ZnO (hexagonal, P63mc): static permittivity 7.9 (300 K).", "Measured on ZnO (wurtzite, P63mc): static permittivity 9.", "Measured on ZnO (wurtzite, P63mc): zone-centre LO phonon 72 meV.", "Measured on ZnO (wurtzite, P63mc): zone-centre LO phonon 575 cm⁻¹ (single crystal, 298 K, A1, Raman scattering).", "Measured on ZnO (wurtzite, P63mc): zone-centre LO phonon 588 cm⁻¹ (298 K, E1, Raman)."], "structure": {"cell": {"a": 3.224, "c": 15.732}, "sites": [["Zn", "2a", 0, 0, 0], ["Zn", "2b", "1/3", "2/3", 0.1665], ["Zn", "2b", "1/3", "2/3", 0.8333], ["O", "2a", 0, 0, 0.1252], ["O", "2b", "1/3", "2/3", 0.292], ["O", "2b", "1/3", "2/3", 0.9588]], "relaxed_in": "r²SCAN", "starting_structure": "a calculated one from the Open Quantum Materials Database"}, "ground_state": {"method": "r²SCAN", "program": "dft", "energy_above_hull_meV_per_atom": 6, "magnetic_order": "none"}, "notes_on_the_results": {"notes": ["The k-mesh may be coarse for the vibrations. It wasn't refined further, since a small error in their forces would change the static permittivity by under 4%.", "The least direct gap is only 1.16 eV in r²SCAN, whose gaps are usually too narrow, so the electronic permittivity and the figures that follow from it may be too large. In our tests r²SCAN's ε∞ was 7% above measurement in GaAs, but 29% in Cu₂O, whose band edge has d states.", "Of the 4.74 that the ions add to the mean permittivity, 3.10 comes from the vibration at 392 cm⁻¹ (kinetic energy 80% O and 20% Zn) and 1.63 from that at 386 cm⁻¹ (80% O and 20% Zn). The polar vibrations' mean frequency, weighted by what each adds and taken over inverse squares, is 390 cm⁻¹.", "The lowest optical vibration's kinetic energy is 82% Zn and 18% O, and the highest one's 84% O and 16% Zn.", "The remaining notes are on the crystal's structure and ground state.", "The crystal lies 6 meV per atom above another structure of this formula, a measured one (COD 2300450) in space group P6_3mc too but with its atoms arranged differently."]}, "run_times": {"this_property": ["r²SCAN DFPT Γ-point phonons, permittivity and Born charges with their ground state (12 atoms, 200 k-points, 675-point k-mesh for the density and further k-points of its own for the field's response): 90 s on 16 vCPUs (AMD EPYC)."]}}